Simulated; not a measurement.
{"formula": "Ca2ZrNbN4", "space_group": "P2/m", "property": "plasma frequency and Fermi velocity", "method": {"name": "r²SCAN", "program": "The DFT code and BoltzTraP2 26.3.1", "known_error": "In our tests on 28 metals, its plasma frequencies missed the measured ones by 13% in the median and were mostly too high, most of all in the magnets Fe and FeSn, at 1.7 and 2.6 times the measured."}, "notes": ["BoltzTraP2 interpolated the bands from 534 irreducible k-points. The sums over the Fermi surface are at 300 K, without spin–orbit coupling. The plasma frequency is Drude's, unscreened. All electrons are taken to have one mean free path λ, which isn't calculated. Correlations that make electrons heavier are left out."], "structure": {"cell": {"a": 5.613, "b": 3.238, "c": 5.865, "beta": 108.49}, "sites": [["Ca", "1a", 0, 0, 0], ["Ca", "1e", 0.5, 0.5, 0], ["Zr", "1f", 0, 0.5, 0.5], ["Nb", "1g", 0.5, 0, 0.5], ["N", "2m", 0.2469, 0, 0.7137], ["N", "2n", 0.2683, 0.5, 0.2858]], "relaxed_in": "r²SCAN", "starting_structure": "a calculated one from the Alexandria database"}, "values": {"plasma_frequency_eV": 4.1, "rms_fermi_velocity_1e5_m_per_s": 6.01, "resistivity_times_mean_free_path_1e-16_ohm_m2": 18.2, "lowest_plasma_frequency_eV": 3.72, "highest_plasma_frequency_eV": 4.5, "resistivity_times_mean_free_path_along_best_axis_1e-16_ohm_m2": 15.5, "resistivity_times_mean_free_path_along_worst_axis_1e-16_ohm_m2": 21.0}, "ground_state": {"method": "r²SCAN", "program": "dft", "energy_above_hull_meV_per_atom": 15, "magnetic_order": "none"}, "notes_on_the_results": {"notes": ["The plasma frequency is 4.50 eV along b, 4.05 at 7° from a and 3.72 at 7° from the normal to the ab plane, with a root mean square of 4.10. On their own k-mesh, these sums have 0.23 states per eV and atom at the Fermi level.", "The resistivity times λ is 15.5 × 10⁻¹⁶ Ω m² along b, 19.0 at 7° from a and 21.0 at 7° from the normal to the ab plane, with a harmonic mean of 18.2."]}, "run_times": {"this_property": ["r²SCAN single point with band energies, 3 runs (8 atoms, 420 k-points): from 7 s (bands at 200 k-points) to 8 s (bands at 320 k-points) on 16 vCPUs (AMD EPYC), summing to 22 s.", "BoltzTraP2, band interpolation and Boltzmann transport, 2 runs (8 atoms, 2 bands): 3 s (200 irreducible k-points) and 4 s (534 irreducible k-points) on 4 vCPUs (AMD EPYC).", "Together these used 6.3 vCPU-minutes."]}}